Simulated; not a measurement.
{"formula": "Cs3RbCu2As2", "space_group": "Pm", "property": "band gap", "method": {"name": "HSE06, without phonons or spin–orbit coupling, but for the values that name the coupling", "program": "dft", "known_error": "In our tests on 80 compounds of Cu or Ag, HSE06 missed the measured gap by 0.35 eV on average, and was usually too narrow."}, "notes": ["Coordinates of k are in the reciprocal axes of the conventional cell."], "caution": "The crystal's structure or ground state is in some doubt; see the notes after the results.", "values": {"band_gap_eV": 1.53, "gap_type": "indirect", "valence_top_at": "Γ", "conduction_bottom_at": "zone-boundary point k = (0, 0, 0.5)", "least_direct_gap_eV": 1.69, "least_direct_gap_at": "Γ", "band_gap_with_spin_orbit_eV": 1.53}, "structure": {"cell": {"a": 6.354, "b": 6.27, "c": 7.056, "beta": 110.68}, "sites": [["Cs", "1a", 0, 0, 0], ["Cs", "1a", 0.351, 0, 0.6766], ["Cs", "1b", 0.08, 0.5, 0.3386], ["Rb", "1b", 0.7374, 0.5, 0.659], ["Cu", "2c", 0.5397, 0.2472, 0.1738], ["As", "1a", 0.7485, 0, 0.4082], ["As", "1b", 0.3472, 0.5, 0.9364]], "relaxed_in": "r²SCAN+rVV10", "starting_structure": "a calculated one from the Open Quantum Materials Database"}, "ground_state": {"method": "r²SCAN+rVV10", "program": "dft", "energy_above_hull_meV_per_atom": 4, "band_gap_eV": 0.99, "magnetic_order": "none"}, "notes_on_the_results": {"notes": ["Spin–orbit coupling doesn't change the gap in r²SCAN on this structure, and so is taken not to change HSE06's.", "The remaining notes are on the crystal's structure and ground state.", "The crystal's relaxation moved far from the starting structure."]}, "run_times": {"this_property": ["HSE06 single point with band energies (8 atoms, 72 k-points, bands at 3 k-points): 46 s on 16 vCPUs (Intel Xeon).", "r²SCAN single point, 2 runs (8 atoms): 7 s (36 k-points) and 24 s (150 k-points) on 4 vCPUs (Intel Xeon).", "r²SCAN single point with band energies (8 atoms, 36 k-points, bands at 103 k-points): 24 s on 16 vCPUs (Intel Xeon).", "r²SCAN single point with band energies (8 atoms, 36 k-points, bands at 20 k-points): 15 s on 4 vCPUs (Intel Xeon).", "r²SCAN+SOC single point with band energies (8 atoms, 36 k-points, with a search for the band edges over many further k-points): 54 s on 16 vCPUs (Intel Xeon).", "Together these used 36 vCPU-minutes.", "Of these, the runs added for a study of the band edges with spin–orbit coupling (methods run: r²SCAN, r²SCAN+SOC) used 24 vCPU-minutes.", "A calculation may also rest on runs that weren't added for it."]}}